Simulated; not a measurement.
{"formula": "MgCdO2", "space_group": "Cm", "property": "Raman spectrum", "method": {"name": "harmonic modes at Γ, from force constants, Born charges and Raman tensors by perturbation theory in r²SCAN, with Placzek's formula for a powder's areas at 532 nm and 300 K, off resonance", "program": "The DFT code, with our own scripts for the modes, their symmetries and their areas", "known_error": "In our tests on 40 insulators, half of 110 measured Raman lines were met within 1.4%, and nine in ten within 7%; the line of largest area was the one that is measured strongest in 8 of 10 crystals (whose spectra we took from memory), and no efficiency was set against a measured one."}, "notes": ["Strongest means of largest area. Widths aren't calculated, and a narrow line may stand taller.", "Only a few kinds of bond are examined in naming a mode's motion, so it may also stretch others.", "Stability away from Γ wasn't calculated.", "The remaining notes are on the crystal's structure and ground state.", "The gap of an oxide of Zn, Cd, In or tetravalent Sn in r²SCAN is often half the real one."], "caution": "Some of these results are doubtful; see the notes after them.", "values": {"lines_allowed_by_symmetry": 21, "strongest_line_cm-1": 125, "strongest_line_percent_of_area": 21, "strongest_line_efficiency_1e-9_per_cm_per_sr": 42, "total_efficiency_1e-9_per_cm_per_sr": 200, "lines": [{"frequency_cm-1": 59, "symmetry": "A″", "area_percent_of_strongest": 4, "kinetic_energy_and_motion": "Cd 90%"}, {"frequency_cm-1": 74, "symmetry": "A′", "area_percent_of_strongest": 38, "kinetic_energy_and_motion": "Cd 78%"}, {"frequency_cm-1": 125, "symmetry": "A″", "area_percent_of_strongest": 100, "kinetic_energy_and_motion": "Mg 44%, O 30%, Cd 26%"}, {"frequency_cm-1": 125, "symmetry": "A′", "area_percent_of_strongest": 35, "kinetic_energy_and_motion": "Cd 89%"}, {"frequency_cm-1": 177, "symmetry": "A′", "area_percent_of_strongest": 19, "kinetic_energy_and_motion": "Mg 44%, O 28%, Cd 28%"}, {"frequency_cm-1": 178, "symmetry": "A″", "area_percent_of_strongest": 2, "kinetic_energy_and_motion": "Mg 62%, O 36%"}, {"frequency_cm-1": 258, "symmetry": "A′", "area_percent_of_strongest": 13, "kinetic_energy_and_motion": "Mg 37%, Cd 32%, O 31%"}, {"frequency_cm-1": 306, "symmetry": "A′", "area_percent_of_strongest": 8, "kinetic_energy_and_motion": "Mg 51%, O 30%, Cd 20%"}, {"frequency_cm-1": 363, "symmetry": "A′", "area_percent_of_strongest": 43, "kinetic_energy_and_motion": "O 50%, Mg 41%"}, {"frequency_cm-1": 366, "symmetry": "A″", "area_percent_of_strongest": 23, "kinetic_energy_and_motion": "O 91%"}, {"frequency_cm-1": 375, "symmetry": "A″", "area_percent_of_strongest": 8, "kinetic_energy_and_motion": "O 91%"}, {"frequency_cm-1": 388, "symmetry": "A′", "area_percent_of_strongest": 14, "kinetic_energy_and_motion": "O 79%"}, {"frequency_cm-1": 438, "symmetry": "A′", "area_percent_of_strongest": 64, "kinetic_energy_and_motion": "O 77%, Mg 22%"}, {"frequency_cm-1": 444, "symmetry": "A′", "area_percent_of_strongest": 26, "kinetic_energy_and_motion": "O 65%, Mg 34%"}, {"frequency_cm-1": 476, "symmetry": "A′", "area_percent_of_strongest": 28, "kinetic_energy_and_motion": "O 71%, Mg 29%; stretches Mg–O"}, {"frequency_cm-1": 491, "symmetry": "A″", "area_percent_of_strongest": 13, "kinetic_energy_and_motion": "O 64%, Mg 36%; stretches Mg–O"}, {"frequency_cm-1": 513, "symmetry": "A″", "area_percent_of_strongest": 6, "kinetic_energy_and_motion": "O 61%, Mg 39%; stretches Mg–O"}, {"frequency_cm-1": 514, "symmetry": "A′", "area_percent_of_strongest": 12, "kinetic_energy_and_motion": "O 80%, Mg 20%; stretches Mg–O"}, {"frequency_cm-1": 528, "symmetry": "A′", "area_percent_of_strongest": 5, "kinetic_energy_and_motion": "O 74%, Mg 26%; stretches Mg–O"}, {"frequency_cm-1": 543, "symmetry": "A′", "area_percent_of_strongest": 12, "kinetic_energy_and_motion": "O 84%, Mg 15%; stretches Mg–O"}, {"frequency_cm-1": 553, "symmetry": "A′", "area_percent_of_strongest": 5, "kinetic_energy_and_motion": "O 74%, Mg 26%; stretches Mg–O"}], "optical_modes_by_where_symmetry_allows_them": {"Raman and infrared": "14A′ + 7A″"}, "mean_electronic_permittivity": 3.92}, "structure": {"cell": {"a": 11.229, "b": 3.363, "c": 5.952, "beta": 99.67}, "sites": [["Mg", "2a", 0, 0, 0], ["Mg", "2a", 0.2581, 0, 0.7583], ["Cd", "2a", 0.5074, 0, 0.5137], ["Cd", "2a", 0.7488, 0, 0.2342], ["O", "2a", 0.0811, 0, 0.7308], ["O", "2a", 0.3088, 0, 0.4593], ["O", "2a", 0.549, 0, 0.1668], ["O", "2a", 0.8222, 0, 0.9148]], "relaxed_in": "r²SCAN", "starting_structure": "a calculated one from the Alexandria database"}, "ground_state": {"method": "r²SCAN", "program": "dft", "energy_above_hull_meV_per_atom": 121, "magnetic_order": "none"}, "notes_on_the_results": {"notes": ["A spectrum might not resolve the strongest and the line at 125.5 cm⁻¹. As one line, they would have an efficiency of 56.5 × 10⁻⁹ per cm and steradian, but only vibrations that symmetry makes equal count as one line here.", "In the vibration at 125 cm⁻¹, with the largest move of an atom taken as 0.1 Å, the first-order changes of length include −0.03 to +0.03 Å for Cd–O (2.18 to 2.21 Å long, and changing most at 2.20).", "For the three strongest lines, the sites with at least 15% of the kinetic energy are: Mg1 (28%), O3 (18%), Mg2 (16%) and Cd1 (16%) in the A″ line at 125 cm⁻¹; O4 (50%) in the A′ line at 438 cm⁻¹; O3 (31%), Mg2 (27%) and O1 (16%) in the A′ line at 363 cm⁻¹. An element's sites are numbered in the structure's order.", "With a least direct gap of only 1.46 eV in r²SCAN, the Raman strengths are rough, and in our test a gap of 1.2 eV gave ZnO the wrong strongest line. They grow fast as a gap narrows, so any error in the gap shows in them, and a laser of 2.33 eV that is near the real gap, or above it, gives other strengths, by resonance.", "Polar modes are given at their transverse frequencies, with only the Raman area that is scattered within about 15 cm⁻¹ of those. Their longitudinal and oblique waves scatter at other frequencies, up to 630 cm⁻¹, and are left out of the lines, the total and the shares.", "The remaining notes are on the crystal's structure and ground state.", "Another structure of this formula, one from OQMD in space group R-3m, lies 62 meV per atom below the crystal."]}, "run_times": {"this_property": ["r²SCAN DFPT Γ-point phonons, permittivity and Born charges with their ground state (8 atoms, 216 k-points, further k-points of its own for the field's response): 83 s on 16 vCPUs (AMD EPYC).", "r²SCAN DFPT Raman tensors and χ⁽²⁾ with their ground state (8 atoms, 196 k-points, 1,800-point k-mesh for the density and further k-points of its own for the field's response): 7.2 min on 16 vCPUs (AMD EPYC).", "Together these used 2.3 vCPU-hours."]}}